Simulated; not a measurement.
{"material": "RhIn on GaSb(001)", "family": "metallic compounds on III–V and II–VI semiconductors", "design": {"semiconductor": "GaSb", "face": "(001)", "contact": "RhIn"}, "name": "RhIn on GaSb(001)", "semiconductor": "GaSb", "semiconductor_face": "(001)", "contact": "RhIn", "contact_structure": "relaxed from COD 1539275", "contact_space_group": "Pm-3m", "spin": "none, so any magnetic order is left out", "terminating_element": null, "segregated_element": null, "method": "Periodic cells of alternating semiconductor and contact, each with two interfaces and its own orientation of the contact, which takes the strain. The learned potential PET-MAD chose each cell's endings and arrangement. Our DFT code then relaxed all but the semiconductor's middle in r²SCAN (PAW, 480 eV). A barrier joins r²SCAN's Fermi level to the bulk's HSE06 band edges through the electrostatic potential in that middle, with spin–orbit coupling in the valence edge. It and the interface energy are means of the cell's two interfaces. The interface energy is against the bulk semiconductor and the strained contact, whose strain energy is the learned potential's, at the chemical potentials given, which are in the middle of any range that is left free, and against the pure element for any added atoms. That with no reservoir has each cell at the potentials that favour it least, of those that the two crystals allow. A relaxation has settled once its forces are under 0.12 eV/Å and the next step promises under 0.03 eV, or once they are under 0.35 eV/Å and two steps have gained under 0.03 eV.", "check_against_measurements": {"summary": "This method failed its comparison with measurements on such contacts. Against 47 published barriers of cleanly laid contacts on III–V crystals, nearly all pure metals and two on an antimony-covered face, it was 0.30 eV off (root mean square), and 0.19 eV too low on average. The difference between two contacts on one crystal was 0.22 eV off, which is worse than the 0.17 eV of predicting none, though the difference between two semiconductors under one metal did beat that. These compounds, the ordered alloys and interface energies are unchecked. So these values are this method's, and aren't known to be a real contact's.", "properties": {}}, "notes": ["every interface is clean and at 0 K; the search lets the outer 3 to 4 Å of each crystal mix, which for a reactive metal can take up most or all of the contact, as that may be only 11 Å thick", "the search is short and can miss the lowest arrangement, and the barriers have no image lowering or band bending", "the k-mesh is shifted to leave out the zone's centre, so states at a band's very edge aren't sampled; a negative barrier means that the Fermi level lies in the band, and its size is rough", "VASP supplied the band edges' small steps from the k-mesh to the true extrema, and the spin–orbit shift"], "caution": "Some of these results are doubtful; see the notes after them.", "electron_barrier_eV": 0.39, "hole_barrier_eV": 0.14, "hse06_band_gap_eV": 0.54, "interface_energy_J_per_m2": 0.36, "interface_energy_with_no_reservoir_J_per_m2": 0.77, "values_are": "means over the cells", "cells_without_a_result": 0, "barrier_standard_error_eV": 0.1, "barrier_standard_error_is": "from the 0.14 eV by which such a contact's cells usually scatter", "chemical_potentials_against_the_elements_eV": {"Ga": -0.23, "Sb": -0.23, "Rh": -0.52, "In": -0.52}, "cells": [{"contact_face": "(100)", "contact_strains_percent": [-4.3, -4.3], "area_angstrom2": 37.6, "formula": "Ga16In16Rh20Sb18", "electron_barrier_eV": 0.34, "hole_barrier_eV": 0.2, "interface_energy_J_per_m2": 0.24, "rough_electron_barriers_at_the_semiconductors_upper_and_lower_faces_from_the_field_in_its_middle_eV": [0.24, 0.43], "k_mesh": [4, 4, 1], "largest_force_eV_per_angstrom": 0.087, "relaxation_settled": true, "thickest_mixed_layer_angstrom": 1.6, "contact_atoms": 36, "contact_atoms_over_3.6_angstrom_from_the_semiconductors": 21, "structure_from_the_learned_potential": {"lattice_angstrom": [[4.336, 4.336, 0.0], [-4.336, 4.336, 0.0], [-0.424, -0.023, 40.637]], "species": ["In", "In", "In", "In", "Rh", "Rh", "Rh", "Ga", "Ga", "Sb", "Sb", "Rh", "Sb", "Sb", "Ga", "Ga", "Sb", "Sb", "Ga", "Ga", "Sb", "Sb", "Ga", "Ga", "Sb", "Sb", "Ga", "Ga", "Sb", "Sb", "Ga", "Ga", "Sb", "Sb", "Ga", "Ga", "Sb", "Sb", "Sb", "Sb", "Ga", "Ga", "Rh", "Rh", "Rh", "Rh", "In", "In", "In", "In", "Rh", "Rh", "Rh", "Rh", "In", "In", "In", "In", "Rh", "Rh", "Rh", "Rh", "In", "In", "In", "In", "Rh", "Rh", "Rh", "Rh"], "cartesian_positions_angstrom": [[-1.748, 4.395, -16.06], [2.593, 4.333, -16.06], [0.441, 6.534, -16.065], [0.388, 2.192, -15.919], [0.438, 4.482, -14.327], [-3.899, 4.237, -14.304], [-1.932, 6.515, -13.898], [-1.664, 4.053, -13.095], [2.648, 4.627, -13.088], [0.37, 6.519, -12.66], [0.98, 2.16, -11.698], [-1.654, 2.174, -11.511], [2.195, 4.409, -9.988], [-2.145, 4.27, -9.988], [0.022, 4.418, -8.445], [0.021, 8.596, -8.443], [-0.0, 2.172, -6.952], [-0.0, 6.506, -6.852], [-2.168, 2.168, -5.366], [2.168, 2.168, -5.366], [-2.168, 4.336, -3.833], [2.168, 4.336, -3.833], [0.0, 0.0, -2.3], [0.0, 4.336, -2.3], [0.0, 2.168, -0.766], [0.0, 6.504, -0.766], [-2.168, 2.168, 0.766], [2.168, 2.168, 0.766], [-2.168, 4.336, 2.3], [2.168, 4.336, 2.3], [0.0, 0.0, 3.833], [0.0, 4.336, 3.833], [0.0, 2.168, 5.366], [0.0, 6.504, 5.366], [-2.168, 2.165, 6.931], [2.168, 2.166, 6.931], [-2.8, 4.334, 8.387], [2.801, 4.335, 8.386], [0.003, 6.455, 10.738], [0.002, 2.218, 10.738], [-2.198, 4.336, 11.062], [2.203, 4.336, 11.062], [-2.164, 6.505, 12.374], [-2.164, 2.168, 12.376], [0.003, 4.337, 12.394], [0.002, 0.0, 12.415], [0.001, 2.166, 14.244], [0.001, 6.508, 14.247], [-2.164, 4.337, 14.258], [2.166, 4.337, 14.258], [0.002, 0.003, 15.956], [-2.165, 2.169, 15.964], [2.168, 2.169, 15.964], [0.001, 4.335, 15.958], [0.0, 2.17, 17.706], [-2.168, 4.338, 17.702], [2.169, 4.338, 17.702], [0.001, 6.507, 17.696], [0.0, -0.003, 19.428], [-2.172, 2.17, 19.428], [2.175, 2.17, 19.425], [0.001, 4.343, 19.427], [0.001, 2.172, 21.142], [-2.168, 4.336, 21.151], [2.167, 4.342, 21.152], [0.001, 6.507, 21.17], [0.0, 0.028, 22.91], [-2.144, 2.172, 22.884], [2.152, 2.172, 22.848], [0.001, 4.314, 22.911]]}, "structure_relaxed_in_r2scan": {"lattice_angstrom": [[4.336, 4.336, 0.0], [-4.336, 4.336, 0.0], [-0.408, -0.023, 40.543]], "species": ["In", "In", "In", "In", "Rh", "Rh", "Rh", "Ga", "Ga", "Sb", "Sb", "Rh", "Sb", "Sb", "Ga", "Ga", "Sb", "Sb", "Ga", "Ga", "Sb", "Sb", "Ga", "Ga", "Sb", "Sb", "Ga", "Ga", "Sb", "Sb", "Ga", "Ga", "Sb", "Sb", "Ga", "Ga", "Sb", "Sb", "Sb", "Sb", "Ga", "Ga", "Rh", "Rh", "Rh", "Rh", "In", "In", "In", "In", "Rh", "Rh", "Rh", "Rh", "In", "In", "In", "In", "Rh", "Rh", "Rh", "Rh", "In", "In", "In", "In", "Rh", "Rh", "Rh", "Rh"], "cartesian_positions_angstrom": [[-1.762, 4.39, -16.03], [2.58, 4.332, -16.028], [0.409, 6.533, -16.002], [0.39, 2.19, -15.906], [0.409, 4.443, -14.302], [-3.927, 4.276, -14.274], [-1.924, 6.513, -13.912], [-1.701, 4.067, -13.052], [2.609, 4.608, -13.046], [0.347, 6.519, -12.604], [0.997, 2.158, -11.67], [-1.652, 2.17, -11.488], [2.22, 4.386, -9.974], [-2.114, 4.284, -9.97], [0.061, 4.412, -8.434], [0.059, 8.597, -8.434], [0.001, 2.168, -6.948], [0.004, 6.504, -6.851], [-2.168, 2.168, -5.366], [2.168, 2.168, -5.366], [-2.168, 4.336, -3.833], [2.168, 4.336, -3.833], [0.0, 0.0, -2.3], [0.0, 4.336, -2.3], [0.0, 2.168, -0.766], [0.0, 6.504, -0.766], [-2.168, 2.168, 0.766], [2.168, 2.168, 0.766], [-2.168, 4.336, 2.3], [2.168, 4.336, 2.3], [0.0, 0.0, 3.833], [0.0, 4.336, 3.833], [0.0, 2.168, 5.366], [0.0, 6.504, 5.366], [-2.168, 2.168, 6.932], [2.168, 2.167, 6.931], [-2.794, 4.337, 8.384], [2.792, 4.334, 8.381], [0.0, 6.452, 10.752], [0.005, 2.222, 10.747], [-2.199, 4.338, 11.046], [2.205, 4.336, 11.046], [-2.167, 6.504, 12.397], [-2.164, 2.169, 12.376], [0.004, 4.337, 12.362], [0.003, -0.001, 12.431], [-0.002, 2.169, 14.241], [0.004, 6.506, 14.24], [-2.157, 4.336, 14.258], [2.162, 4.338, 14.258], [0.002, 0.001, 15.94], [-2.167, 2.17, 15.934], [2.168, 2.169, 15.932], [0.003, 4.338, 15.943], [-0.001, 2.171, 17.676], [-2.165, 4.336, 17.676], [2.169, 4.34, 17.676], [0.003, 6.505, 17.671], [0.001, -0.002, 19.397], [-2.169, 2.17, 19.398], [2.17, 2.17, 19.377], [0.001, 4.342, 19.407], [0.0, 2.17, 21.119], [-2.168, 4.336, 21.115], [2.169, 4.34, 21.115], [0.002, 6.506, 21.131], [0.002, 0.015, 22.861], [-2.156, 2.17, 22.874], [2.162, 2.171, 22.819], [0.001, 4.326, 22.866]]}}, {"contact_face": "(110)", "contact_strains_percent": [1.5, -4.3], "area_angstrom2": 56.4, "formula": "Ga24In23Rh26Sb22", "electron_barrier_eV": 0.45, "hole_barrier_eV": 0.08, "interface_energy_J_per_m2": 0.47, "rough_electron_barriers_at_the_semiconductors_upper_and_lower_faces_from_the_field_in_its_middle_eV": [0.32, 0.59], "k_mesh": [6, 4, 1], "largest_force_eV_per_angstrom": 0.086, "relaxation_settled": true, "thickest_mixed_layer_angstrom": 2.5, "contact_atoms": 49, "contact_atoms_over_3.6_angstrom_from_the_semiconductors": 28, "structure_from_the_learned_potential": {"lattice_angstrom": [[4.336, 4.336, 0.0], [-8.672, 4.336, 0.0], [-3.849, 1.982, 36.865]], "species": ["In", "In", "In", "In", "Rh", "Rh", "Rh", "Rh", "Ga", "Rh", "In", "In", "Rh", "Rh", "Rh", "In", "Ga", "Ga", "Sb", "Sb", "Rh", "Sb", "Ga", "Ga", "Ga", "Sb", "Sb", "Sb", "Ga", "Ga", "Ga", "Sb", "Sb", "Sb", "Ga", "Ga", "Ga", "Sb", "Sb", "Sb", "Ga", "Ga", "Ga", "Sb", "Sb", "Sb", "Ga", "Ga", "Ga", "Sb", "Sb", "Sb", "Ga", "Ga", "Ga", "Sb", "Sb", "Sb", "Sb", "Rh", "Ga", "Ga", "Ga", "In", "Rh", "Rh", "In", "In", "Rh", "In", "Rh", "Rh", "Rh", "Rh", "Rh", "In", "In", "In", "In", "In", "In", "In", "In", "Rh", "Rh", "Rh", "Rh", "In", "In", "In", "In", "Rh", "Rh", "Rh", "Rh"], "cartesian_positions_angstrom": [[-2.51, 2.27, -15.101], [-5.761, 5.549, -15.039], [-0.344, 4.457, -15.066], [-3.593, 7.693, -14.996], [2.373, 3.911, -15.096], [0.203, 1.731, -15.071], [-5.22, 2.827, -14.98], [-3.06, 4.991, -14.984], [-4.145, 3.916, -12.927], [-1.524, 3.38, -12.79], [1.268, 2.833, -12.795], [-0.853, 0.641, -12.751], [0.736, 5.629, -12.698], [-6.706, 4.409, -12.68], [-4.669, 6.521, -12.532], [-1.972, 6.063, -12.58], [-0.315, 4.266, -10.776], [-3.634, 7.88, -10.639], [-2.512, 2.342, -10.511], [-5.966, 5.583, -10.368], [2.258, 3.993, -10.368], [-1.987, 5.919, -9.382], [-4.08, 4.358, -8.693], [3.868, 4.233, -8.46], [0.746, 4.205, -8.398], [-4.366, 6.463, -6.864], [-0.003, 2.095, -6.947], [0.03, 6.505, -7.019], [-2.168, 2.168, -5.366], [-2.168, 6.504, -5.366], [2.168, 2.168, -5.366], [-2.168, 4.336, -3.833], [-6.504, 4.336, -3.833], [2.168, 4.336, -3.833], [4.336, 4.336, -2.3], [0.0, 4.336, -2.3], [-4.336, 4.336, -2.3], [0.0, 2.168, -0.766], [0.0, 6.504, -0.766], [-4.336, 6.504, -0.766], [-2.168, 6.504, 0.766], [2.168, 2.168, 0.766], [-2.168, 2.168, 0.766], [-6.504, 4.336, 2.3], [2.168, 4.336, 2.3], [-2.168, 4.336, 2.3], [0.0, 4.336, 3.833], [-4.336, 4.336, 3.833], [0.0, 0.0, 3.833], [0.0, 6.504, 5.366], [-4.336, 6.504, 5.366], [0.0, 2.168, 5.366], [2.158, 2.165, 6.966], [-2.171, 2.147, 6.876], [-2.165, 6.624, 6.887], [-1.882, 4.378, 8.258], [1.813, 4.38, 8.47], [-6.258, 4.298, 8.617], [-4.498, 8.108, 9.956], [-0.067, 4.474, 10.249], [-4.689, 2.649, 10.475], [0.46, 2.061, 10.568], [-2.67, 4.702, 10.654], [1.271, 5.378, 12.477], [-0.371, 0.51, 12.459], [-1.564, 5.972, 12.497], [-6.405, 4.351, 12.54], [-4.282, 6.48, 12.565], [-3.781, 3.769, 12.572], [-1.016, 3.271, 12.649], [1.7, 2.705, 12.596], [-2.065, 2.118, 14.88], [-3.128, 7.536, 14.879], [0.124, 4.309, 14.936], [-5.308, 5.382, 14.922], [0.655, 1.588, 14.878], [2.835, 3.766, 14.886], [-2.597, 4.838, 14.9], [-4.769, 2.652, 14.893], [-4.207, 6.454, 17.189], [1.219, 5.364, 17.214], [-6.38, 4.279, 17.188], [-0.952, 3.193, 17.206], [-0.413, 0.491, 17.207], [-3.663, 3.733, 17.201], [1.756, 2.654, 17.211], [-1.494, 5.904, 17.206], [2.847, 3.73, 19.532], [-4.735, 2.643, 19.494], [0.679, 1.563, 19.536], [-2.572, 4.81, 19.495], [-2.026, 2.096, 19.519], [-5.281, 5.359, 19.477], [0.151, 4.266, 19.526], [-3.124, 7.526, 19.482]]}, "structure_relaxed_in_r2scan": {"lattice_angstrom": [[4.336, 4.336, 0.0], [-8.672, 4.336, 0.0], [-3.773, 1.926, 36.806]], "species": ["In", "In", "In", "In", "Rh", "Rh", "Rh", "Rh", "Ga", "Rh", "In", "In", "Rh", "Rh", "Rh", "In", "Ga", "Ga", "Sb", "Sb", "Rh", "Sb", "Ga", "Ga", "Ga", "Sb", "Sb", "Sb", "Ga", "Ga", "Ga", "Sb", "Sb", "Sb", "Ga", "Ga", "Ga", "Sb", "Sb", "Sb", "Ga", "Ga", "Ga", "Sb", "Sb", "Sb", "Ga", "Ga", "Ga", "Sb", "Sb", "Sb", "Ga", "Ga", "Ga", "Sb", "Sb", "Sb", "Sb", "Rh", "Ga", "Ga", "Ga", "In", "Rh", "Rh", "In", "In", "Rh", "In", "Rh", "Rh", "Rh", "Rh", "Rh", "In", "In", "In", "In", "In", "In", "In", "In", "Rh", "Rh", "Rh", "Rh", "In", "In", "In", "In", "Rh", "Rh", "Rh", "Rh"], "cartesian_positions_angstrom": [[-2.508, 2.253, -15.086], [-5.756, 5.531, -15.026], [-0.35, 4.437, -15.045], [-3.59, 7.68, -14.977], [2.377, 3.89, -15.07], [0.211, 1.706, -15.06], [-5.209, 2.796, -14.994], [-3.061, 4.987, -14.986], [-4.136, 3.881, -12.91], [-1.545, 3.357, -12.814], [1.269, 2.798, -12.766], [-0.846, 0.621, -12.716], [0.73, 5.585, -12.758], [-6.687, 4.389, -12.719], [-4.639, 6.498, -12.607], [-1.957, 6.043, -12.557], [-0.313, 4.212, -10.802], [-3.629, 7.848, -10.664], [-2.515, 2.269, -10.514], [-5.948, 5.519, -10.382], [2.262, 3.914, -10.398], [-1.97, 5.829, -9.403], [-4.121, 4.452, -8.55], [3.92, 4.267, -8.5], [0.751, 4.222, -8.414], [-4.37, 6.522, -6.838], [-0.001, 2.121, -6.956], [0.039, 6.532, -7.024], [-2.168, 2.168, -5.366], [-2.168, 6.504, -5.366], [2.168, 2.168, -5.366], [-2.168, 4.336, -3.833], [-6.504, 4.336, -3.833], [2.168, 4.336, -3.833], [4.336, 4.336, -2.3], [0.0, 4.336, -2.3], [-4.336, 4.336, -2.3], [0.0, 2.168, -0.766], [0.0, 6.504, -0.766], [-4.336, 6.504, -0.766], [-2.168, 6.504, 0.766], [2.168, 2.168, 0.766], [-2.168, 2.168, 0.766], [-6.504, 4.336, 2.3], [2.168, 4.336, 2.3], [-2.168, 4.336, 2.3], [0.0, 4.336, 3.833], [-4.336, 4.336, 3.833], [0.0, 0.0, 3.833], [0.0, 6.504, 5.366], [-4.336, 6.504, 5.366], [0.0, 2.168, 5.366], [2.159, 2.168, 6.96], [-2.172, 2.125, 6.873], [-2.164, 6.6, 6.889], [-1.899, 4.349, 8.278], [1.795, 4.377, 8.475], [-6.216, 4.277, 8.614], [-4.463, 8.207, 9.923], [-0.063, 4.496, 10.283], [-4.683, 2.674, 10.51], [0.412, 2.079, 10.592], [-2.665, 4.69, 10.67], [1.264, 5.408, 12.458], [-0.395, 0.524, 12.555], [-1.601, 5.995, 12.537], [-6.43, 4.379, 12.542], [-4.316, 6.509, 12.502], [-3.806, 3.816, 12.611], [-1.036, 3.296, 12.636], [1.68, 2.732, 12.64], [-2.085, 2.146, 14.856], [-3.143, 7.555, 14.862], [0.096, 4.342, 14.91], [-5.33, 5.412, 14.902], [0.635, 1.611, 14.877], [2.82, 3.786, 14.881], [-2.621, 4.863, 14.889], [-4.785, 2.677, 14.888], [-4.208, 6.457, 17.168], [1.219, 5.372, 17.189], [-6.378, 4.286, 17.165], [-0.952, 3.198, 17.18], [-0.414, 0.501, 17.175], [-3.662, 3.741, 17.175], [1.757, 2.659, 17.188], [-1.501, 5.911, 17.192], [2.882, 3.699, 19.494], [-4.697, 2.611, 19.466], [0.721, 1.53, 19.501], [-2.534, 4.775, 19.47], [-1.978, 2.057, 19.488], [-5.241, 5.328, 19.456], [0.187, 4.232, 19.488], [-3.094, 7.496, 19.45]]}}], "notes_on_the_results": {"notes": ["in cell 1 the two interfaces together are rich in the semiconductor's anions, as the search could choose among a face's endings and add atoms; a real contact with fewer to draw on could have another barrier", "in all of its cells the two crystals have mixed, so the interface isn't abrupt: the barrier there is that of the mixed layer found, and not of the contact's own crystal and face, and the interface energy includes the heat of that reaction, as far as this thin cell and short search let it go", "the search could add or remove atoms at the chemical potentials given, as if from a reservoir, and the interface energy includes what that gained; had the two crystals been their only source, with pure elements left over, the same cells would give 0.77 J/m², or less if those elements reacted in turn", "the calculated gap is 0.2 to 0.4 eV narrower than the measured one"]}, "run_times": ["structure search with the learned potential PET-MAD, 3 runs (70 to 157 atoms): 367 to 596 s each on 16 vCPUs (AMD EPYC).", "r²SCAN relaxation in our DFT code, 2 runs (70 to 95 atoms): 54 to 80 s each on 16 vCPUs (AMD EPYC, Intel Xeon).", "r²SCAN single point in our DFT code (70 atoms): 135 s on 16 vCPUs (AMD EPYC).", "r²SCAN single point in our DFT code (95 atoms): 197 s on 16 vCPUs (AMD EPYC)."]}